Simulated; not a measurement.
{"formula": "In4Sb3As", "space_group": "P-43m", "property": "thermal expansion", "method": {"name": "the quasi-harmonic approximation to first order (Grüneisen's relation), by finite displacements in r²SCAN+rVV10", "program": "The DFT code for the forces and stresses, with our own scripts for the phonons and their sums", "known_error": "In our test of r²SCAN on 24 metals, mostly elements, the mean coefficient near 300 K was typically 10% from the measured one, and nine in ten were within 27%."}, "notes": ["The phonons are frozen waves at 5 special wavevectors, in supercells of up to 32 atoms, with the crystal pulled and pushed by up to 0.8%.", "The modes and the stiffness are kept as at 0 K, so above 300 K a real crystal's coefficient usually rises further than these do.", "The full quasi-harmonic approximation, which lets the crystal soften as it swells and here, as a simplification, takes each frequency as a straight line in the strain, is no surer than the first order.", "The listed modes are at the volume of 0 K, and their Grüneisen parameters are for pressure from all sides. A single mode's is less sure than a group's, above all at a low frequency.", "Left out are defects, melting and other changes of phase, and any anharmonicity beyond the modes' shift with strain.", "A mean coefficient is over the directions, and at one temperature unless a range is named. The bulk moduli are Reuss's bound. Those at 0 and 300 K are the static lattice's at those temperatures' volumes, so they have only the softening that comes from swelling. The modes are grouped by frequency, and their Grüneisen parameters are weighted by heat capacity. Those, the thermal pressures and any compliances are at the volume of 0 K with zero-point motion, and the mean coefficient is the thermal pressure over three times the modulus there.", "Wavevectors q are in the reciprocal axes of the conventional cell.", "The values leave out spin–orbit coupling."], "caution": "The crystal's structure or ground state is in some doubt; see the notes after the results.", "values": {"mean_linear_expansion_at_300_K_1e-6_per_K": 5.3, "mean_linear_expansion_by_temperature_1e-6_per_K": {"100 K": 2.8, "200 K": 4.8, "300 K": 5.3, "400 K": 5.5, "500 K": 5.6, "700 K": 5.6, "1000 K": 5.7, "1300 K": 5.7}, "mean_linear_expansion_from_300_to_1000_K_1e-6_per_K": 5.6, "fully_quasi_harmonic_expansion_at_300_K_1e-6_per_K": 5.4, "mean_gruneisen_parameter_at_300_K": 0.63, "mean_frequency_by_third_of_the_modes_cm-1": {"lowest": 46, "middle": 138, "highest": 187}, "gruneisen_parameter_by_third_of_the_modes": {"lowest": -0.8, "middle": 1.2, "highest": 1.5}, "part_of_mean_expansion_by_third_of_the_modes_1e-6_per_K": {"lowest": -2.3, "middle": 3.5, "highest": 4.1}, "thermal_pressure_at_300_K_MPa_per_K": 0.77, "zero_point_swelling_percent_of_volume": 0.27, "volume_at_300_K_Å3_per_atom": 33.15, "density_at_300_K_g_per_cm3": 5.63, "static_bulk_modulus_GPa": 49, "bulk_modulus_at_0_K_GPa": 48, "bulk_modulus_at_300_K_GPa": 48, "heat_capacity_at_constant_pressure_at_300_K_J_per_K_mol_atoms": 24.1, "specific_heat_at_300_K_J_per_g_K": 0.215, "calculated_wavevectors": [{"at": "q = (1/4, 0, 0)", "percent_of_zone": 12.5, "modes_as_cm-1_and_gruneisen_parameter": [[27, -0.2], [27, -0.2], [42, -2.1], [42, -2.1], [45, 1.3], [48, -1.4], [48, -1.4], [53, -1.2], [53, -1.1], [126, 1.3], [145, 1.2], [147, 1.4], [147, 1.4], [147, 1.1], [173, 1.26], [176, 1.5], [176, 1.5], [176, 1.69], [178, 1.55], [178, 1.55], [183, 1.42], [197, 1.62], [197, 1.62], [204, 1.43]]}, {"at": "q = (1/4, 1/4, 0)", "percent_of_zone": 25.0, "modes_as_cm-1_and_gruneisen_parameter": [[27, -0.5], [38, 0.0], [43, -2.0], [48, -1.1], [48, -1.0], [52, -0.9], [53, -0.8], [61, -0.2], [65, 1.0], [120, 1.3], [122, 1.2], [139, 1.2], [148, 1.4], [163, 1.4], [165, 1.4], [175, 1.48], [176, 1.65], [176, 1.43], [179, 1.58], [180, 1.53], [184, 1.39], [197, 1.6], [198, 1.62], [204, 1.46]]}, {"at": "q = (1/2, 1/4, 0)", "percent_of_zone": 25.0, "modes_as_cm-1_and_gruneisen_parameter": [[41, -0.7], [42, -0.7], [49, -0.6], [49, -0.5], [49, -0.7], [52, -0.5], [63, -0.3], [63, -0.3], [89, 1.2], [95, 1.2], [123, 1.2], [126, 1.1], [153, 1.4], [153, 1.5], [172, 1.46], [173, 1.47], [175, 1.62], [176, 1.43], [180, 1.54], [180, 1.56], [184, 1.31], [199, 1.59], [199, 1.62], [203, 1.45]]}, {"at": "q = (1/2, 1/4, 1/4)", "percent_of_zone": 25.0, "modes_as_cm-1_and_gruneisen_parameter": [[36, -1.7], [39, -1.3], [44, -0.8], [46, -0.4], [46, -1.1], [48, -0.4], [58, -0.3], [60, -0.3], [101, 1.0], [107, 1.0], [121, 1.0], [125, 1.0], [157, 1.6], [158, 1.5], [171, 1.47], [174, 1.43], [175, 1.58], [176, 1.49], [179, 1.47], [181, 1.54], [181, 1.37], [198, 1.6], [199, 1.6], [201, 1.5]]}, {"at": "q = (1/2, 1/2, 1/4)", "percent_of_zone": 12.5, "modes_as_cm-1_and_gruneisen_parameter": [[36, -1.7], [38, -1.6], [39, -1.5], [39, -1.5], [46, -0.7], [49, -0.5], [49, -0.5], [49, -0.5], [112, 0.8], [121, 0.9], [121, 0.9], [122, 0.9], [163, 1.6], [166, 1.5], [167, 1.5], [167, 1.5], [176, 1.53], [177, 1.4], [179, 1.52], [179, 1.52], [182, 1.43], [198, 1.59], [198, 1.59], [200, 1.55]]}]}, "structure": {"cell": {"a": 6.413}, "sites": [["In", "4e", 0.2413, 0.2413, 0.2413], ["Sb", "3c", 0, 0.5, 0.5], ["As", "1a", 0, 0, 0]], "relaxed_in": "r²SCAN+rVV10", "starting_structure": "an ordered model of a disordered alloy, made by putting other elements into a structure from the Materials Project or the Crystallography Open Database and relaxing it with the learned potential PET-OMat"}, "ground_state": {"method": "r²SCAN+rVV10", "program": "dft", "energy_above_hull_meV_per_atom": 15, "magnetic_order": "none"}, "notes_on_the_results": {"notes": ["As a check, a set that samples the zone more coarsely (2 special wavevectors, in supercells of up to 32 atoms) gives a mean coefficient of 5.3 × 10⁻⁶/K and a mean Grüneisen parameter of 0.63. Both sets were chosen by the learned potentials PET-OMAD and PET-MAD, which give 6.1 and 2.4 × 10⁻⁶/K for the mean coefficient, on structures that the potentials relaxed and DFT didn't.", "In the coarser set of wavevectors, the Grüneisen parameters of the groups of modes differ by up to 0.02, and their mean frequencies by up to 1%.", "Modes with a negative Grüneisen parameter, which stiffen as the crystal swells, take 2.4 × 10⁻⁶/K from the mean coefficient, which is 31% of what the rest adds. In the coarser set that share is 31%. They lie at 45 cm⁻¹ on average, with 58% of their kinetic energy on In.", "In DFT the crystal has no imaginary mode at the wavevectors that were calculated for these numbers, near the volume that zero-point motion gives it. The electrons are smeared by 0.25 eV, which can hide an instability that comes from states near the Fermi level. The crystal is stable throughout the zone in the learned potentials PET-OMAD, PET-MAD and PET-OMat, on structures that the potentials relaxed and DFT didn't.", "A separate calculation of its harmonic spectrum, by frozen waves, found no imaginary mode at its own wavevectors.", "The remaining notes are on the crystal's structure and ground state.", "The ground state's bands, in r²SCAN+rVV10, touch or overlap only slightly, and that functional can close a real gap."]}, "run_times": {"this_property": ["The learned potential PET-OMAD, relaxation, and quasi-harmonic phonons in supercells (8-atom unit cell): 81 s on 4 vCPUs (AMD EPYC).", "The learned potential PET-MAD, relaxation, and quasi-harmonic phonons in supercells (8-atom unit cell): 75 s on 4 vCPUs (Intel Xeon).", "The learned potential PET-OMat, relaxation, and quasi-harmonic phonons in supercells (8-atom unit cell): 51 s on 4 vCPUs (Intel Xeon).", "r²SCAN+rVV10 single point, 8 runs (8 atoms, 500 k-points): 20 to 40 s each on 4 vCPUs (AMD EPYC), summing to 4.1 min.", "r²SCAN+rVV10 single point, 58 runs (32 atoms): from 34 s (24 k-points) to 2.2 min (36 k-points) on 16 vCPUs (AMD EPYC), summing to 72 min.", "Together these used 20 vCPU-hours."]}}